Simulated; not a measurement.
{"material": "amorphous SiO₂/largely crystalline HfO₂ with an oxide layer of 75% Ga and 25% W", "family": "dipole layers between amorphous silica and largely crystalline hafnia", "design": {"dopant": "W", "codopant": "Ga", "share": 75}, "added_cations_1e14_per_cm2": {"Ga": 5.44, "W": 1.81}, "method": "Learned potentials made this structure. NEP89 quenched the two films, and PET-MAD relaxed them, and then, with every mass set to 25 u, melted the middle of the stack at 5000 K, held it at 3200 K for 4.5 ps, cooled it to 1400 K in 9 ps and then to 100 K, and relaxed it. r²SCAN at 500 eV (PAW, Γ point, dipole correction) then relaxed it for up to 12 steps, towards 0.12 eV/Å. Atoms tagged 0 stayed where the potentials put them, and those tagged 2 moved as one body. The undoped stacks' and crystalline oxides' values were calculated beforehand in the DFT code, with the same PAW files. A threshold shift is the vacuum step of a blank, which is the same stack with a layer of HfO₂, less this stack's.", "check_against_measurements": "This method missed its check: for six elements, differences between mean shifts were 0.32 V off, where 0.25 was allowed and predicting no change gives 0.44. That supports a large change's direction, and not its size. The other quantities are unchecked. No measured shift was compared for Ga. No measured shift was compared for W.", "limits": "There is no silicon channel, gate metal or fixed charge, and the layer was put at the interface by hand. The potentials have no explicit long-range electrostatics. PET-MAD's energies favour large dipoles more than r²SCAN's do, so it probably exaggerates differences between layers. The slab's free faces can set its gap. The melt's height is fixed by an assumed volume for each oxide, which the added thickness mostly repeats.", "note": "This is one small glass. Its step scatters from glass to glass by 0.6 to 1.2 V, depending on the layer, so only the mean of many is a prediction. A state's shares are as the DFT code divides it among the atoms, and another division would give other shares.", "zero_of_the_shifts": "The blank only adds HfO₂ to HfO₂, which should shift nothing, yet its vacuum step lies 0.26 ± 0.05 V from that of the stack with no layer, for an unknown cause. So the zero of these shifts is unsure by about that much, and those from the blank were mostly more negative than the measured ones.", "threshold_shift_of_all_cells_V": {"mean": 0.185, "standard_error": 0.071, "cells": 127, "mean_from_the_stack_with_no_layer": 0.453}, "r2SCAN": {"vacuum_step_hafnia_less_silica_eV": -1.443, "slab_gap_eV": 2.878, "highest_filled_state_shares": {"Si": 0.0, "O": 0.94, "Hf": 0.05, "W": 0.0, "Ga": 0.0}, "lowest_empty_state_shares": {"Si": 0.02, "O": 0.39, "Hf": 0.0, "W": 0.57, "Ga": 0.02}, "threshold_shift_V": 0.025, "largest_force_left_eV_per_angstrom": 0.101, "dopants": {"Ga": {"effective_coordination_number": 3.81, "oxygen_bond_angstrom": 1.855, "share_of_its_oxygens_on_Si": 0.53, "share_of_its_oxygens_on_Hf": 0.32}, "W": {"effective_coordination_number": 4.24, "oxygen_bond_angstrom": 1.802, "share_of_its_oxygens_on_Si": 0.33, "share_of_its_oxygens_on_Hf": 0.33}}, "Si_O_Si_bridges": 38, "oxygens_on_one_Si": 20, "O_O_bonds": 0}, "structure_from_the_learned_potentials": {"cell_angstrom": [10.5, 10.5, 29.0], "elements": "Si O O Si Si Si Si O O Si Si O Si O O O O O O Si O O Si O O O O Si O Si O Si O O O O O O Si O O O Si O Si O Si Si O Si O Si Si O O Si O O O O O O O Si O Si O O O O O O O O O Hf Hf Hf O O O Hf O Hf O Hf O Hf Hf Hf O O O Hf O O Hf Hf O O Hf Hf O O O Hf O O Hf O O Hf O O O O O Hf Hf O O Hf O O Hf O O Hf Hf O O O O O O O O O O O Hf O O O O W O Ga O O O O O Ga Ga O Ga O Ga O Ga O O O O O W", "tags": "00011000001101010111011001100101111101110100111110001101111001001010101012121222221222212211211211212121112211121121212211221222211121121121112211111111111111111111111", "positions_angstrom": [[0.76, 0.581, 5.848], [4.452, 4.374, 8.014], [8.65, 3.185, 6.737], [9.481, 2.487, 14.293], [9.248, 5.777, 9.754], [4.683, 7.5, 6.547], [5.706, 1.906, 5.94], [0.191, 9.733, 6.554], [2.17, 0.05, 5.195], [8.631, 1.666, 6.148], [5.557, 7.135, 11.479], [2.622, 7.576, 13.929], [9.533, 9.768, 7.697], [8.46, 3.286, 15.255], [4.379, 6.017, 5.934], [3.31, 3.219, 15.389], [1.183, 1.844, 6.773], [4.303, 7.267, 10.478], [9.681, 5.064, 11.206], [8.04, 1.758, 11.709], [5.341, 3.475, 5.676], [5.698, 10.098, 9.243], [6.733, 4.483, 12.421], [3.704, 10.429, 7.45], [3.813, 7.754, 7.903], [3.733, 3.846, 10.516], [10.307, 6.983, 9.552], [9.352, 4.511, 7.341], [2.787, 3.875, 6.037], [0.953, 4.86, 18.913], [4.206, 8.718, 5.557], [4.102, 7.039, 14.187], [10.268, 9.665, 9.145], [10.21, 3.615, 13.256], [5.727, 3.744, 13.523], [9.34, 1.958, 10.8], [7.197, 1.58, 5.397], [6.604, 8.326, 11.057], [3.226, 4.381, 9.091], [5.167, 7.396, 13.037], [8.646, 0.603, 7.39], [6.051, 5.579, 11.434], [1.56, 3.396, 6.984], [2.054, 3.38, 8.53], [3.171, 7.345, 9.338], [1.124, 3.785, 17.721], [10.373, 8.51, 13.166], [3.259, 2.323, 10.928], [1.988, 8.358, 9.771], [7.62, 7.162, 7.696], [9.89, 1.242, 5.154], [4.726, 0.668, 8.48], [6.036, 9.859, 10.827], [1.648, 2.413, 11.1], [8.622, 8.436, 7.693], [0.38, 8.437, 10.018], [7.79, 6.493, 9.293], [3.852, 1.405, 9.67], [7.78, 5.288, 13.322], [9.582, 4.357, 8.937], [0.354, 4.46, 6.705], [10.464, 8.685, 11.556], [4.675, 0.869, 5.22], [4.265, 4.461, 6.389], [10.322, 6.943, 13.571], [3.661, 10.243, 5.825], [2.561, 5.85, 9.194], [8.454, 5.859, 7.112], [8.172, 0.565, 15.866], [5.608, 1.663, 7.557], [7.21, 3.171, 11.606], [6.298, 7.531, 6.809], [2.296, 1.653, 19.886], [6.461, 1.609, 23.843], [7.436, 9.081, 19.915], [5.023, 1.608, 22.317], [2.378, 9.047, 15.273], [10.279, 5.103, 22.313], [6.136, 10.356, 22.031], [8.906, 5.102, 23.781], [3.61, 6.863, 21.838], [10.273, 1.607, 22.314], [9.08, 9.652, 17.858], [5.021, 8.609, 22.323], [3.608, 10.361, 21.835], [7.609, 10.356, 23.415], [8.868, 3.347, 21.83], [3.079, 6.702, 19.715], [7.611, 6.855, 23.416], [7.612, 3.352, 23.413], [9.353, 6.938, 18.213], [2.219, 4.787, 19.977], [3.65, 8.613, 23.795], [3.542, 3.098, 19.851], [10.016, 1.745, 20.284], [8.862, 6.857, 21.831], [6.074, 10.491, 19.571], [9.195, 10.487, 19.722], [1.209, 8.608, 23.842], [7.508, 5.142, 19.841], [2.359, 6.857, 23.42], [8.586, 3.166, 19.621], [6.144, 3.356, 22.022], [9.193, 1.985, 17.814], [0.929, 9.459, 13.897], [5.887, 5.115, 18.5], [0.895, 3.355, 22.022], [6.467, 5.104, 23.843], [2.73, 10.35, 19.136], [1.349, 6.384, 18.435], [3.675, 0.12, 14.813], [2.36, 3.355, 23.417], [4.408, 7.868, 15.555], [2.057, 8.46, 19.639], [0.888, 6.857, 22.029], [4.632, 9.001, 19.69], [0.886, 10.358, 22.029], [0.333, 8.241, 18.317], [2.356, 10.358, 23.419], [8.902, 8.607, 23.786], [10.124, 4.652, 19.806], [8.152, 7.122, 19.685], [3.652, 1.608, 23.792], [3.617, 3.354, 21.834], [5.13, 8.273, 17.402], [6.136, 6.858, 22.032], [1.215, 5.105, 23.843], [10.273, 8.608, 22.315], [5.028, 5.105, 22.319], [0.721, 9.062, 16.446], [7.098, 3.437, 18.126], [0.027, 1.603, 15.158], [8.858, 10.358, 21.829], [4.764, 5.114, 20.216], [0.752, 10.453, 18.609], [6.462, 8.606, 23.846], [6.576, 7.055, 18.314], [7.578, 1.301, 19.81], [1.209, 1.611, 23.844], [4.919, 1.574, 20.175], [10.197, 0.484, 16.845], [5.684, 10.39, 17.569], [3.655, 5.106, 23.788], [8.902, 1.602, 23.788], [4.136, 3.758, 18.037], [7.542, 9.837, 14.715], [4.687, 9.903, 11.703], [7.647, 2.47, 16.659], [6.167, 0.104, 13.915], [8.832, 9.09, 13.659], [6.873, 8.632, 15.78], [5.868, 4.93, 16.305], [8.57, 1.526, 13.269], [2.646, 3.084, 17.088], [0.05, 3.166, 11.337], [5.718, 2.238, 15.903], [9.537, 5.432, 13.057], [3.29, 9.308, 17.296], [4.514, 0.824, 16.394], [4.159, 6.612, 18.1], [4.421, 0.444, 13.133], [7.14, 0.484, 11.272], [4.091, 5.458, 14.463], [9.949, 8.569, 20.204], [3.024, 1.3, 17.385], [3.899, 1.965, 12.364], [4.965, 3.947, 15.154]]}, "structure_after_r2SCAN": {"cell_angstrom": [10.5, 10.5, 29.0], "elements": "Si O O Si Si Si Si O O Si Si O Si O O O O O O Si O O Si O O O O Si O Si O Si O O O O O O Si O O O Si O Si O Si Si O Si O Si Si O O Si O O O O O O O Si O Si O O O O O O O O O Hf Hf Hf O O O Hf O Hf O Hf O Hf Hf Hf O O O Hf O O Hf Hf O O Hf Hf O O O Hf O O Hf O O Hf O O O O O Hf Hf O O Hf O O Hf O O Hf Hf O O O O O O O O O O O Hf O O O O W O Ga O O O O O Ga Ga O Ga O Ga O Ga O O O O O W", "tags": "00011000001101010111011001100101111101110100111110001101111001001010101012121222221222212211211211212121112211121121212211221222211121121121112211111111111111111111111", "positions_angstrom": [[0.76, 0.581, 5.848], [4.452, 4.374, 8.014], [8.65, 3.185, 6.737], [9.369, 2.511, 14.198], [9.242, 5.794, 9.726], [4.683, 7.5, 6.547], [5.706, 1.906, 5.94], [0.191, 9.733, 6.554], [2.17, 0.05, 5.195], [8.631, 1.666, 6.148], [5.528, 7.145, 11.444], [2.5, 7.794, 13.614], [9.533, 9.768, 7.697], [8.268, 3.286, 15.087], [4.379, 6.017, 5.934], [3.051, 3.202, 15.17], [1.183, 1.844, 6.773], [4.27, 7.292, 10.462], [9.658, 5.119, 11.184], [8.003, 1.78, 11.619], [5.341, 3.475, 5.676], [5.69, 10.079, 9.207], [6.682, 4.525, 12.346], [3.704, 10.429, 7.45], [3.813, 7.754, 7.903], [3.713, 3.856, 10.507], [10.315, 6.969, 9.445], [9.352, 4.511, 7.341], [2.787, 3.875, 6.037], [0.564, 4.916, 18.644], [4.206, 8.718, 5.557], [3.874, 7.094, 14.008], [10.26, 9.673, 9.142], [10.14, 3.636, 13.201], [5.566, 3.895, 13.4], [9.276, 2.026, 10.681], [7.197, 1.58, 5.397], [6.582, 8.338, 11.056], [3.218, 4.391, 9.08], [5.116, 7.348, 13.011], [8.646, 0.603, 7.39], [6.037, 5.605, 11.328], [1.56, 3.396, 6.984], [2.054, 3.38, 8.53], [3.144, 7.352, 9.323], [0.798, 3.851, 17.453], [10.204, 8.486, 13.11], [3.211, 2.338, 10.89], [1.96, 8.358, 9.768], [7.62, 7.162, 7.696], [9.89, 1.242, 5.154], [4.726, 0.668, 8.48], [6.009, 9.86, 10.792], [1.599, 2.442, 11.057], [8.622, 8.436, 7.693], [0.349, 8.413, 9.983], [7.78, 6.508, 9.285], [3.845, 1.415, 9.652], [7.723, 5.333, 13.244], [9.582, 4.357, 8.937], [0.354, 4.46, 6.705], [10.335, 8.586, 11.5], [4.675, 0.869, 5.22], [4.265, 4.461, 6.389], [10.273, 6.94, 13.598], [3.661, 10.243, 5.825], [2.547, 5.854, 9.174], [8.454, 5.859, 7.112], [8.027, 0.5, 15.629], [5.608, 1.663, 7.557], [7.149, 3.181, 11.59], [6.298, 7.531, 6.809], [1.878, 1.73, 19.668], [5.995, 1.706, 23.659], [7.029, 9.176, 19.703], [4.557, 1.705, 22.133], [2.141, 9.1, 15.137], [9.812, 5.2, 22.129], [5.669, 10.454, 21.846], [8.44, 5.199, 23.597], [3.143, 6.96, 21.654], [9.807, 1.704, 22.13], [8.757, 9.669, 17.678], [4.554, 8.706, 22.139], [3.141, 10.458, 21.65], [7.142, 10.453, 23.231], [8.401, 3.444, 21.646], [2.669, 6.754, 19.523], [7.145, 6.952, 23.231], [7.146, 3.449, 23.229], [8.961, 6.978, 18.077], [1.783, 4.851, 19.764], [3.184, 8.71, 23.611], [3.101, 3.178, 19.658], [9.586, 1.826, 20.105], [8.395, 6.954, 21.646], [5.658, 10.585, 19.449], [8.768, 10.572, 19.512], [0.743, 8.705, 23.658], [7.083, 5.221, 19.707], [1.892, 6.954, 23.235], [8.18, 3.256, 19.444], [5.678, 3.453, 21.838], [8.802, 1.98, 17.652], [0.68, 9.542, 13.805], [5.496, 5.186, 18.336], [0.428, 3.452, 21.838], [6.001, 5.2, 23.659], [2.353, 10.396, 18.987], [0.971, 6.442, 18.189], [3.483, 0.134, 14.701], [1.894, 3.452, 23.232], [4.086, 7.849, 15.437], [1.643, 8.506, 19.475], [0.421, 6.954, 21.845], [4.228, 9.078, 19.595], [0.419, 10.455, 21.844], [-0.063, 8.293, 18.148], [1.89, 10.456, 23.235], [8.436, 8.704, 23.601], [9.719, 4.682, 19.502], [7.743, 7.207, 19.514], [3.185, 1.705, 23.607], [3.15, 3.451, 21.65], [4.786, 8.334, 17.258], [5.67, 6.955, 21.847], [0.748, 5.202, 23.658], [9.806, 8.705, 22.131], [4.561, 5.202, 22.134], [0.43, 9.124, 16.297], [6.778, 3.572, 17.905], [-0.08, 1.699, 15.119], [8.392, 10.455, 21.644], [4.326, 5.199, 20.035], [0.388, 10.514, 18.473], [5.996, 8.704, 23.661], [6.191, 7.11, 18.16], [7.147, 1.394, 19.605], [0.743, 1.708, 23.66], [4.487, 1.674, 20.005], [9.938, 0.509, 16.694], [5.329, 10.454, 17.433], [3.189, 5.203, 23.603], [8.435, 1.699, 23.604], [3.769, 3.82, 17.85], [7.33, 9.724, 14.61], [4.63, 9.892, 11.619], [7.366, 2.558, 16.477], [6.028, 0.096, 13.8], [8.622, 8.953, 13.568], [6.569, 8.612, 15.72], [5.51, 5.041, 16.118], [8.57, 1.516, 13.143], [2.319, 3.117, 16.847], [-0.002, 3.194, 11.276], [5.484, 2.325, 15.732], [9.487, 5.444, 13.036], [2.938, 9.326, 17.176], [4.263, 0.954, 16.242], [3.787, 6.681, 17.939], [4.295, 0.413, 13.044], [7.101, 0.501, 11.204], [3.696, 5.502, 14.261], [9.525, 8.657, 20.028], [2.73, 1.346, 17.207], [3.831, 1.97, 12.33], [4.658, 4.046, 14.949]]}, "run_times": ["melt and quench of 2 cells with the learned potential PET-MAD, 64 runs (167 atoms): 2,090 to 6,713 s each on 4 vCPUs (AMD EPYC, Intel Xeon).", "r²SCAN relaxation, 127 runs (167 atoms): 114 to 1,337 s each on 16 vCPUs (AMD EPYC, Intel Xeon).", "HSE06 single point, 4 runs (167 atoms): 432 to 1,443 s each on 16 vCPUs (AMD EPYC, Intel Xeon)."]}